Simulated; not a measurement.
{"formula": "W2MoTe4Se2", "space_group": "P3m1", "property": "phonon spectrum", "method": {"name": "harmonic phonons by finite displacements in r²SCAN+rVV10", "program": "Our DFT code for the forces and phonopy 4.13 for the interpolation, with our own scripts for the force constants and sums", "known_error": "In our tests of r²SCAN, 11 of 136 crystals with a measured structure had an imaginary mode, and in 7 crystals whose lowest mode was at 20i to 73i cm⁻¹, VASP's lay within 9 cm⁻¹ of it."}, "notes": ["The force constants are from frozen waves at 4 distinct wavevectors, on a superlattice that is at least 6 Å across.", "The LO–TO splitting is from Born charges and ε∞ found by perturbation theory in our DFT code with r²SCAN.", "The zone's boundary is listed only where a wave doubles the cell.", "The dispersion's lines are in the reciprocal axes of the conventional cell, and run from Γ up to the wave that doubles the primitive cell. A point with * is interpolated, which is least sure for the lowest branches, and can make a real mode imaginary. At ζ = 0 the longitudinal modes have their shift for that direction. On a superlattice under 10 Å across, a low mode with * can be off by half or more, as one was in our test of HfVGe.", "A negative frequency is an imaginary one.", "The values leave out spin–orbit coupling.", "The remaining notes are on the crystal's structure and ground state.", "The ground state's two gaps alone don't show whether spin–orbit coupling has inverted the bands.", "With spin–orbit coupling a gap in r²SCAN+rVV10 is usually too narrow, unless the bands are inverted, so it needn't be nearer the real one than the gap without."], "caution": "Some of these results are doubtful; see the notes after them.", "structure": {"cell": {"a": 3.451, "c": 21.481}, "sites": [["W", "1a", 0, 0, 0], ["W", "1b", "1/3", "2/3", 0.3173], ["Mo", "1a", 0, 0, 0.652], ["Te", "1a", 0, 0, 0.2319], ["Te", "1a", 0, 0, 0.4027], ["Te", "1b", "1/3", "2/3", 0.5668], ["Te", "1b", "1/3", "2/3", 0.7371], ["Se", "1b", "1/3", "2/3", 0.0752], ["Se", "1b", "1/3", "2/3", 0.9248]], "relaxed_in": "r²SCAN+rVV10", "starting_structure": "a calculated one from the Alexandria database"}, "values": {"has_imaginary_modes": true, "most_imaginary_frequency_cm-1": -8, "most_imaginary_at": "A", "highest_frequency_cm-1": 296, "optical_frequencies_at_gamma_cm-1": [6, 6, 19, 19, 28, 30, 120, 120, 125, 125, 166, 166, 176, 183, 202, 202, 233, 233, 242, 242, 248, 250, 292, 296], "frequencies_at_zone_boundary_cm-1": {"A": [-8, -8, 12, 12, 15, 18, 18, 18, 33, 120, 120, 125, 125, 166, 166, 176, 183, 202, 202, 233, 233, 242, 242, 248, 250, 293, 296], "M": [77, 77, 83, 90, 102, 107, 111, 115, 127, 136, 143, 157, 164, 173, 179, 181, 197, 200, 210, 213, 221, 222, 236, 241, 248, 252, 267], "L": [77, 77, 83, 90, 102, 107, 110, 116, 127, 136, 143, 157, 164, 173, 179, 181, 197, 200, 210, 213, 221, 222, 236, 241, 248, 252, 267]}, "dispersion_cm-1": {"(ζ, 0, 0)": {"ζ = 0": [0, 0, 0, 6, 6, 19, 19, 28, 30, 120, 120, 125, 125, 166, 166, 176, 183, 202, 203, 233, 233, 242, 246, 248, 250, 292, 296], "ζ = 1/4*": [54, 58, 62, 65, 69, 72, 76, 91, 92, 128, 134, 148, 154, 164, 169, 173, 186, 201, 216, 216, 228, 234, 241, 254, 255, 266, 280], "ζ = 1/2": [77, 77, 83, 90, 102, 107, 111, 115, 127, 136, 143, 157, 164, 173, 179, 181, 197, 200, 210, 213, 221, 222, 236, 241, 248, 252, 267]}, "(ζ, ζ, 0)": {"ζ = 0": [0, 0, 0, 6, 6, 19, 19, 28, 30, 120, 120, 125, 125, 166, 166, 176, 183, 202, 203, 233, 233, 242, 246, 248, 250, 292, 296], "ζ = 1/3*": [75, 94, 107, 112, 112, 117, 123, 126, 127, 149, 155, 155, 159, 163, 166, 190, 190, 194, 201, 216, 217, 222, 229, 237, 250, 253, 264], "ζ = 1/2": [77, 77, 83, 90, 102, 107, 111, 115, 127, 136, 143, 157, 164, 173, 179, 181, 197, 200, 210, 213, 221, 222, 236, 241, 248, 252, 267]}, "(0, 0, ζ)": {"ζ = 0": [0, 0, 0, 6, 6, 19, 19, 28, 30, 120, 120, 125, 125, 166, 166, 176, 183, 202, 202, 233, 233, 242, 242, 248, 250, 293, 296], "ζ = 1/4*": [-7, -7, 8, 10, 10, 19, 19, 24, 32, 120, 120, 125, 125, 166, 166, 176, 183, 202, 202, 233, 233, 242, 242, 248, 250, 293, 296], "ζ = 1/2": [-8, -8, 12, 12, 15, 18, 18, 18, 33, 120, 120, 125, 125, 166, 166, 176, 183, 202, 202, 233, 233, 242, 242, 248, 250, 293, 296]}}, "density_of_states": {"bin_width_cm-1": 20, "percent_of_modes": [0, 2, 3, 8, 9, 9, 6, 8, 12, 6, 10, 10, 11, 4, 1], "percent_imaginary": "<0.1"}, "mean_frequency_cm-1": null, "zero_point_energy_meV_per_atom": null, "vibrational_entropy_J_per_K_mol_atoms": null, "isochoric_heat_capacity_J_per_K_mol_atoms": null}, "ground_state": {"method": "r²SCAN+rVV10", "program": "our DFT code", "energy_above_hull_meV_per_atom": 51, "magnetic_order": "none"}, "notes_on_the_results": {"notes": ["There are imaginary modes at 1 of the 4 wavevectors that were calculated. The lowest calculated mode is 8i cm⁻¹ at A. It has 42% of its kinetic energy on Te, 31% on W and 17% on Se, and moves the atoms mostly perpendicular to c. So the crystal would probably distort at 0 K, unless zero-point motion prevents it. Heat can make such a structure stable, which harmonic phonons can't show.", "The optical frequencies at Γ are without the shift of the longitudinal modes, which takes none above the highest.", "The sums over the modes don't count as values, since they need every mode to be real. With every imaginary mode taken as a real one of the same size, the sums over the zone give a mean frequency of 163 cm⁻¹, a zero-point energy of 30.3 meV per atom, and at 298 K an entropy of 34.4 and a heat capacity of 23.5 J/(K·mol of atoms).", "The remaining notes are on the crystal's structure and ground state.", "In r²SCAN+rVV10, a gap as narrow as this crystal's is often half the real one, or less."]}, "run_times": {"this_property": ["Our DFT code, r²SCAN+rVV10 single point (9 atoms, 288 k-points): 34 s on 4 vCPUs (AMD EPYC).", "Our DFT code, r²SCAN+rVV10 single point, 63 runs: from 14 s (9 atoms, 288 k-points) to 58 s (18 atoms, 144 k-points) on 16 vCPUs, summing to 37 min.", "Our DFT code, r²SCAN DFPT permittivity and Born charges with their ground state (9 atoms, 225 k-points, further k-points of its own for the field's response): 63 s on 16 vCPUs (AMD EPYC).", "phonopy, phonon spectrum and thermal properties from given force constants (9 atoms): 2 s on 4 vCPUs (AMD EPYC).", "phonopy, phonon density of states from given force constants (9 atoms): 2 s on 4 vCPUs (AMD EPYC).", "phonopy, phonon dispersion from given force constants (9 atoms): 2 s on 4 vCPUs (AMD EPYC).", "Together these used 10 vCPU-hours."]}}